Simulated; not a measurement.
{"formula": "YFe2GeC", "space_group": "Cmcm", "property": "magnetic moments under pressure", "method": {"name": "r²SCAN, from cells of slightly less and more volume with the shape and atoms relaxed, at 0 K", "program": "dft", "known_error": "In our tests of r²SCAN on three strongly magnetic metals, the net moment's fall with pressure was within 12% of the measured one in two of them, but three times too small in YFe₂, and in 29 crystals whose d ln m/d ln V was 1 or more, another meta-GGA found no magnetic order in half, and typically differed by a factor of two in the rest."}, "notes": ["The remaining notes are on the crystal's structure and ground state.", "r²SCAN puts the magnetic metals Cr, Fe and Co too low in energy beside many of their compounds, so one that has been made can seem unstable, most of all where that element is among its competing phases.", "r²SCAN can give a metal moments that are too large, or that the real one lacks, and can choose the wrong order."], "structure": {"cell": {"a": 3.629, "b": 10.86, "c": 7.202}, "sites": [["Y", "4c", 0, 0.4609, 0.25], ["Fe", "8f", 0, 0.1637, 0.0523], ["Ge", "4c", 0, 0.7349, 0.25], ["C", "4a", 0, 0, 0]], "relaxed_in": "r²SCAN", "starting_structure": "a calculated one from the Alexandria database"}, "values": {"log_moment_slope_with_log_volume": 1.24, "hydrostatic_bulk_modulus_GPa": 135}, "ground_state": {"method": "r²SCAN", "program": "dft", "energy_above_hull_meV_per_atom": 33, "magnetic_order": "antiferromagnetic"}, "notes_on_the_results": {"notes": ["With 2% less and more volume (steps of 0.02 in ln V), and the shape and atoms relaxed, in the same magnetic order, the pressure changes by +2.82 and −2.59 GPa, which is a bulk modulus of 135 GPa. Each 1% of volume changes a by 0.32%, b by 0.36% and c by 0.32%.", "The integral of the spin density's size, which is 1.01 μB per atom, changes by −2.52% when squeezed and by +2.43% when stretched, so d ln m/d ln V is 1.24."]}, "run_times": {"this_property": ["r²SCAN relaxation in a fixed cell, 8 runs (20 atoms, 300 k-points, spin-polarised): from 16 s (1 step) to 89 s (4 steps) on 16 vCPUs, summing to 5.8 min."]}}